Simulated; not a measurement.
{"formula": "Zn2GaAl", "space_group": "P4/mmm", "property": "optical response and colour of a metal", "method": {"name": "r²SCAN", "program": "dft", "known_error": "In our tests on 21 metals, its reflectance near 633 nm missed the measured one by 4 percentage points in the median, but by 19 to 28 in copper, TiN and AuAl₂, and in an earlier test by 38 in VN."}, "notes": ["The spectrum is that of independent particles, without local fields or spin–orbit coupling. The free electrons' damping isn't calculated, but taken as 0.1 eV. The transitions between bands are smeared by 0.1 eV, and their lifetimes, which would smooth peaks and dips, are left out.", "A reflectance is a flat surface's at normal incidence, and the colour is that of its mirror reflection in daylight. They and ε are means over polarisations. The film is free-standing and has that mean ε, and the sunlight is AM1.5G. The sphere is far smaller than the wavelength, and a value for a range is a mean over photon energy. The dip is the lowest clear local minimum from 390 to 750 nm, and its place is only rough.", "The lowest plasmon is taken as the first energy at which ε₁ rises through zero with an ε₂ under 2, or under 5 if that zero is sharp. The strongest peak of energy loss can lie far higher. Over 8 eV ε₁ often grazes zero, so the plasmon can be many eV wide, and another zero could have counted. Its energy hasn't been tested against measurement."], "values": {"unscreened_plasma_energy_of_free_electrons_eV": 11.75, "least_unscreened_plasma_energy_over_polarisations_eV": 11.36, "polarisation_of_plasmon_and_onset": "none, as they are those of the mean ε", "lowest_plasmon_eV": 13.98, "interband_onset_eV": null, "reflectance_percent": {"450 nm": 87, "550 nm": 87, "633 nm": 81, "650 nm": 81}, "permittivity_at_633_nm": {"ε1": -39, "ε2": 39}, "dip_in_reflectance": {"wavelength_nm": 720, "reflectance_percent": 79}, "interband_ε2": {"0.5 eV": 83, "0.75 eV": 32, "1 eV": 26, "1.25 eV": 19, "1.5 eV": 19, "2 eV": 36, "3 eV": 9.0, "5 eV": 1.3}, "plasmonic_quality_−ε1/ε2_at_633_nm": 0.98, "colour_CIELAB": {"L*": 94, "a*": -2, "b*": -1, "C*": 3}, "sunlight_absorbed_by_an_opaque_piece_percent": 12, "daylight_through_a_10_nm_film_percent": 7, "width_of_hyperbolic_range_eV": 0.0, "absorption_of_a_small_sphere_in_water_um2_per_um3": {"400 to 700 nm": 3.8, "700 to 1350 nm": 1.3}, "mean_interband_ε2_from_800_to_2500_nm": 32}, "structure": {"cell": {"a": 3.942, "c": 3.983}, "sites": [["Zn", "2e", 0, 0.5, 0.5], ["Ga", "1a", 0, 0, 0], ["Al", "1c", 0.5, 0.5, 0]], "relaxed_in": "r²SCAN", "starting_structure": "a calculated one from the Alexandria database"}, "ground_state": {"method": "r²SCAN", "program": "dft", "energy_above_hull_meV_per_atom": 72, "magnetic_order": "none"}, "notes_on_the_results": {"notes": ["The free electrons' plasma energy is 11.75 eV (11.9 across c and 11.4 along c). With the transitions between bands, the lowest plasmon lies at 13.98 eV, where the mean ε₁ rises through zero and ε₂, with the free electrons' part, is 0.41.", "Up to 8 eV, the mean ε₂ of the transitions between bands has local peaks of 81 at 0.5 eV and 39 at 1.9 eV. It is already over 1 at 0.3 eV, the lowest energy that is looked at, so no onset is given. A clear window, in which it stays under 1 just above the plasmon, is looked for only where the plasmon lies under 5 eV.", "Between 0.5 and 5 eV, a small sphere of it in water absorbs with its most prominent peak at 1.72 eV, where its cross-section for each volume is 3.2 μm² per μm³ and ε is −30 + 33i for the polarisation that absorbs most. By 5 eV that cross-section has risen further, to 30. The sphere's plasmon needs ε₁ near −3.5 and a small ε₂."]}, "run_times": {"this_property": ["r²SCAN single point with independent-particle optics (4 atoms, 896 k-points, 448-point k-mesh for the optics, 43 bands, k·p interpolation between the k-points): 38 s on 4 vCPUs (Intel Xeon)."]}}